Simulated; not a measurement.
{"formula": "SiP2O7", "space_group": "P6_3/m", "property": "dielectric response", "method": {"name": "r²SCAN perturbation theory, at 0 K", "program": "dft", "known_error": "In our tests against measurements, in r²SCAN, electronic permittivities of main-group and closed-shell compounds were typically 4% too high (65 crystals), and static ones under 20 were 4% off (85, mostly measured at room temperature)."}, "notes": ["The indices and the reflectance, at normal incidence, hold well below the gap and above the vibrations, and the polarisability is by Clausius and Mossotti's relation. A single permittivity is a mean over directions, and the single index and the reflectance follow from the mean electronic permittivity. The principal indices are listed lowest first, and the birefringence is their spread.", "Tensors have x along a and y in the plane of a and b, and a Born tensor is that of the atom at its site's listed position, with a row for each direction of the field. An element's sites are numbered in the structure's order.", "The listed frequencies are harmonic, at Γ and transverse, with each degenerate set given once. Stability away from Γ wasn't calculated.", "The remaining notes are on the crystal's structure and ground state.", "A real form can lie above another if it is made at high pressure or temperature. DFT can also misrank two forms, as r²SCAN puts rutile above anatase, and hcp Co above bcc.", "The gap in r²SCAN is typically 20 to 30% too narrow, by our tests."], "values": {"static_permittivity": 5.78, "electronic_permittivity": 2.51, "ionic_permittivity": 3.27, "refractive_index": 1.58, "principal_refractive_indices": [1.583, 1.583, 1.585], "birefringence": 0.001, "reflectance_below_the_gap": 0.051, "electronic_polarisability_Å3_per_formula_unit": 9.26, "static_permittivity_tensor": [[5.6, 0, 0], [0, 5.6, 0], [0, 0, 6.13]], "electronic_permittivity_tensor": [[2.51, 0, 0], [0, 2.51, 0], [0, 0, 2.51]], "born_charges_e": [{"site": "Si", "mean": 4.25, "tensor": [[4.53, 0.62, 0], [-0.62, 4.53, 0], [0, 0, 3.69]]}, {"site": "P", "mean": 3.92, "tensor": [[3.62, -0.33, 0], [0.33, 3.62, 0], [0, 0, 4.51]]}, {"site": "O1", "mean": -1.98, "tensor": [[-0.83, 0, 0], [0, -0.83, 0], [0, 0, -4.29]]}, {"site": "O2", "mean": -1.68, "tensor": [[-1.2, -0.12, 0], [-0.13, -2.45, -0.62], [-0.06, -0.72, -1.41]]}], "infrared_active_frequencies_cm-1": [217, 362, 398, 472, 486, 587, 677, 1026, 1144, 1208], "permittivity_that_each_adds": [0.06, 0.06, 0.46, 0.58, 1.04, 0.28, 0.13, 0.25, 0.38, 0.03], "other_optical_frequencies_cm-1": [96, 111, 172, 228, 268, 290, 330, 356, 366, 381, 448, 481, 485, 493, 580, 603, 609, 671, 678, 725, 730, 1100, 1102, 1142, 1146, 1172, 1180, 1290], "highest_polar_longitudinal_frequency_cm-1": 1292}, "measured": ["Measured on SiP2O7 (cubic, Pa-3): highest zone-centre phonon 1234 cm⁻¹ (polycrystal, Ag mode, Raman spectroscopy)."], "structure": {"cell": {"a": 4.718, "c": 12.032}, "sites": [["Si", "2b", 0, 0, 0], ["P", "4f", "1/3", "2/3", 0.12], ["O", "2c", "1/3", "2/3", 0.25], ["O", "12i", 0.0637, 0.3298, 0.086]], "relaxed_in": "r²SCAN", "starting_structure": "a measured one from the Crystallography Open Database"}, "ground_state": {"method": "r²SCAN", "program": "dft", "energy_above_hull_meV_per_atom": 6, "magnetic_order": "none"}, "notes_on_the_results": {"notes": ["Of the 3.27 that the ions add to the mean permittivity, 1.04 comes from the vibration at 486 cm⁻¹ (kinetic energy 51% O and 41% Si), 0.58 from that at 472 cm⁻¹ (53% O and 47% P) and 0.46 from that at 398 cm⁻¹ (83% O and 16% Si). The polar vibrations' mean frequency, weighted by what each adds and taken over inverse squares, is 518 cm⁻¹. That leaves out those under 362 cm⁻¹, which together add only 0.06.", "The lowest optical vibration's kinetic energy is 57% O, 27% P and 16% Si, and the highest one's 78% O and 22% P.", "The structure's symmetry forbids piezoelectricity.", "The remaining notes are on the crystal's structure and ground state.", "The crystal's relaxation began in space group P6_3 with 20 atoms in the primitive cell, and ended within 0.03 Å of the higher symmetry of space group P6_3/m.", "The crystal lies 6 meV per atom above another structure of this formula, a measured one (COD 8103663) in space group P2_1/c."]}, "run_times": {"this_property": ["r²SCAN DFPT Γ-point phonons, permittivity and Born charges with their ground state (20 atoms, 50 k-points, 50-point k-mesh for the density and further k-points of its own for the field's response): 24 s on 16 vCPUs (AMD EPYC)."]}}